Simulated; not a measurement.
{"formula": "AgRhO2", "space_group": "R-3m", "property": "point defect", "of": {"defect": "interstitial H"}, "method": {"name": "HSE06 supercell at one k-point, with the atoms held where r²SCAN left them after a search in PBEsol, and corrected for its size", "program": "VASP 6.6.1, with our DFT code for the band gap and the permittivities, and pydefect 0.10.1 for the correction", "known_error": "Hydrogen's levels were 0.09 eV from measured ones on average in eight semiconductors."}, "notes": ["Charges from +1 to −1 were calculated, in a supercell of 72 atoms whose images lie 9.9 Å apart. There, at one mean-value k-point, away from Γ, VASP relaxed eleven defect structures with PBEsol, and then, with r²SCAN, the best at each charge that the defect held. A relaxation stops, often at its first step in the second functional, once it is predicted to gain under 4 meV more in the first or 8 meV in the second, and that gain is counted. One that runs out of steps may have up to 50 meV left. The size correction (after Kumagai and Oba) uses a static permittivity of 11.8 to 12.4 by axis.", "This method has missed carriers that trap themselves on low-spin Co in its oxides, so it may miss one on Rh here, and a level near a band edge may in truth be deeper.", "Only its likeliest places were calculated, so a lower one may have been missed. Only the nearest neighbours are listed, so longer bonds may be left out.", "The remaining notes are on the crystal's structure and ground state.", "r²SCAN puts Cu's and Ag's filled d levels too high, so such a compound's gap is typically 0.8 to 1.5 eV too narrow, and can close."], "structure": {"cell": {"a": 3.075, "c": 18.684}, "sites": [["Ag", "3a", 0, 0, 0], ["Rh", "3b", 0, 0, 0.5], ["O", "6c", 0, 0, 0.1126]], "relaxed_in": "r²SCAN", "starting_structure": "a calculated one from the Materials Project"}, "values": {"host_band_gap_eV": 2.11, "stable_charges": [1, -1], "further_charges_may_be_stable": true, "transition_levels": [{"charges": "+1/-1", "above_valence_band_eV": 1.51, "below_conduction_band_eV": 0.6}]}, "ground_state": {"method": "r²SCAN", "program": "our DFT code", "energy_above_hull_meV_per_atom": 0, "magnetic_order": "none"}, "notes_on_the_results": {"notes": ["VASP then ran HSE06 on three of the defect's structures and on the perfect cell, with the atoms held. Those are the states that were stable in r²SCAN or might become so, and the hybrid hasn't tested any other charge. The valence-band top is the perfect cell's highest level, moved by r²SCAN's step from its k-point to the true top, and the gap of 2.1 eV is HSE06's by our DFT code.", "As the Fermi level rises through the gap, the defect's charge goes from +1 to −1. (+1/−1) lies 1.51 eV above the valence-band top and 0.60 eV below the conduction-band bottom. It takes more than one electron at once, but there the charge 0 lies 0.03 eV higher, so near that a negative U isn't shown.", "Counting from the valence-band top, the study from r²SCAN's energies, in the same gap, has (+1/−1) at 1.79 eV. Not all of that study's levels are settled.", "At a charge of +1, it has 1 O at 0.99 Å. At a charge of −1, it has 3 Ag at 1.83 to 1.86 Å."]}, "run_times": {"this_property": ["Our DFT code, r²SCAN single point (4 atoms, 256 k-points): 4 s on 4 vCPUs (AMD EPYC).", "Our DFT code, HSE06 single point with band energies (4 atoms, 432 k-points, bands at 4 k-points): 52 s on 16 vCPUs (AMD EPYC).", "Our DFT code, r²SCAN single point with band energies (4 atoms, 432 k-points, bands at 4 k-points): 4 s on 4 vCPUs (AMD EPYC).", "Our DFT code, r²SCAN DFPT Γ-point phonons, permittivity and Born charges with their ground state (4 atoms, 400 k-points, further k-points of its own for the field's response): 33 s on 4 vCPUs (Intel Xeon).", "pydefect, finite-size charge corrections, 13 runs: 2 to 3 s each on 4 vCPUs, summing to 36 s.", "Its runs, timed or not, include those on the perfect crystal, and the semilocal search for the defect's structures."]}}